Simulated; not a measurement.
{"property": "adsorption energy", "adsorbate": "SiH2Cl2", "adsorbate_name": "dichlorosilane", "adsorbate_formula": "H2Cl2Si", "surface": "bare ZrN(100)", "series": ["Adsorption of the chlorosilanes on bare ZrN(100), changing the number of Cl", "Adsorption of SiH2Cl2 on the bare (100) faces of cubic nitrides and carbides, changing the compound"], "definition": "The energy of the slab with one adsorbate, less those of the relaxed clean slab and the free adsorbate, so that a negative one means binding. It has no zero-point, thermal or spin–orbit term.", "method": "Plane-wave PAW DFT, with a dipole correction and Gaussian smearing of 0.2 eV, extrapolated to none. r²SCAN+rVV10 relaxed the slabs at a cutoff of 570 eV with a shifted 2×2 mesh, and their energies are single points with a Γ-centred 3×3 mesh. rev-vdW-DF2 and vdW-DF2 each relaxed the lowest structure and its references again, with no search of its own (so a looser form may be lower in it) and with the slab scaled to its own lattice, at 510 eV (570 for vdW-DF2). The free adsorbate is in a box, at Γ with 0.01 eV of smearing. The DFT code's cutoffs are the middle of a smooth edge, and its single points have its search for lower electronic states. The slab's runs have no spin.", "slab": "The slab was cut from the bulk crystal, with 4 atomic layers. The lowest 2 are held at the bulk's places. Its cell has 52 Zr and 52 N, and one adsorbate on one side, which is 0.73 per nm².", "search": "The learned potential PET-MAD with D3 and another learned potential proposed poses from 208 starts and 48 further moves. DFT took a few steps in 12 trials, and went on to relax 4. The search was for the whole molecule, and didn't look for its reactions, whose products may lie much lower. Starts were put in contact, so a barrier may lie between the gas and a structure here.", "known_errors": "Against 5 measured energies of small molecules on RuO₂, IrO₂ and TiN, r²SCAN+rVV10 failed our check. It missed them by 0.47 eV on average (41% of their mean), mostly binding too strongly. The other methods' errors in the energies were 31% in rev-vdW-DF2, 17% in vdW-DF2 and 36% in RPBE. None of those adsorbates had Cl or Si. Against the RPA on its own structures, on Cu, Ru, Mo and TiN, r²SCAN+rVV10 bound molecules more strongly by 0.42 eV on average (44%, in 38 cases), and atoms and radicals by 0.45 eV (12%, in 17). rev-vdW-DF2 did so by 21% and 13%. In 70 random cases, two searches that were at least as thorough as this one differed by over 0.05 eV in five (by up to 1.2 eV, or about 50%), and in a sixth only one of them found a minimum with the molecule whole. So a lower structure is missed in a few per cent or more. In 25 cases, 1.3 to 2 times the area moved the energy by 0.02 eV on average (1%), and 0.19 at most. On ten metallic faces two more held layers moved CO's and O's energies by 0.06 eV on average (2%), and by 0.13 at most.", "adsorption_energy_eV": {"r²SCAN+rVV10": -2.44, "rev-vdW-DF2": -2.11, "vdW-DF2": null}, "why_null": {"vdW-DF2": "It didn't keep this form in that functional. It is split into ClH2Si (bonded to the surface's N and Zr) and Cl (bonded to the surface's Zr). Within the adsorbate 1 Si–Cl bond opened. Within the slab 1 Zr–N bond opened."}, "agreement": "The 2 functionals agree on the sign. They span 0.33 eV, or 14% of r²SCAN+rVV10's value.", "lower_product_from_another_start": {"about": "So in r²SCAN+rVV10 the whole adsorbate is at best metastable. The barrier to this wasn't calculated and may be high, and other products may lie lower.", "binding": "It is split into ClH2Si (bonded to the surface's Zr) and Cl (bonded to the surface's Zr). Within the adsorbate 1 Si–Cl bond opened.", "energy_from_the_same_zero_eV": {"r²SCAN+rVV10": -3.24, "rev-vdW-DF2": -2.81, "vdW-DF2": -3.03}}, "log10_of_the_desorption_rate_per_s": {"about": "Only an estimate, which takes the binding energy for the barrier. Its prefactor of 1e16 per second is assumed, and could be off by two or three powers of ten. Each 0.1 eV of error in the energy is about another, and r²SCAN+rVV10 mostly binds too strongly, so the true rate is probably higher, and may lie outside the range. A reaction may come first.", "150 °C": {"r²SCAN+rVV10": -13, "range_over_the_functionals": [-13, -9]}, "300 °C": {"r²SCAN+rVV10": -5, "range_over_the_functionals": [-5, -3]}}, "in_r²SCAN+rVV10": {"geometry": {"about": "A bond here is a distance within 0.4 Å of the sum of two covalent radii, or 0.3 Å with H.", "binding": "Its Si is bonded to 1 N of the surface; 2 of its Cl are each bonded to 1 Zr of the surface.", "bonds_to_the_surface": {"adsorbate Si (which had bonds to 2 Cl and 2 H) to surface N (which had bonds to 5 Zr)": {"ang": [1.73], "bond_index_ICOBI": [0.86]}, "adsorbate Cl (which had bonds to 1 Si) to surface Zr (which had 5 N among its neighbours)": {"ang": [2.69, 2.69], "bond_index_ICOBI": [0.33, 0.33]}}, "height_of_its_lowest_Si_over_the_outermost_N_and_Zr_ang": 1.93, "its_most_changed_bonds_free_and_adsorbed_ang": {"Si–Cl": [[2.04, 2.299], [2.04, 2.299]], "Si–H": [[1.473, 1.521], [1.473, 1.521]]}, "largest_move_in_the_slab_but_for_H_ang": {"N": 0.14}, "shortest_distance_to_its_periodic_images_ang": 7.44}, "parts_of_the_energy_eV": {"straining_the_slab": 0.4, "straining_the_adsorbate": 3.28, "joining_the_two_in_those_shapes": -6.12}, "rVV10's_term_within_the_whole_eV": -0.42, "bader_charges_e": {"net_on_the_adsorbate's_atoms": -0.11, "at_its_closest_bonds_before_and_after": {"adsorbate Si (which had bonds to 2 Cl and 2 H)": [2.91, 2.86], "surface N (which had bonds to 5 Zr)": [-1.93, -2.21], "adsorbate Cl (which had bonds to 1 Si)": [-0.78, -0.78], "surface Zr (which had 5 N among its neighbours)": [1.99, 2.01]}}, "dipole_of_the_free_adsorbate_debye": 1.12, "work_function_clean_and_covered_eV": [2.29, 2.9], "d_band_centre_of_the_clean_site_from_the_fermi_level_eV": {"Zr": 1.4}, "vibrations": {"about": "Harmonic and unscaled. The slab is fixed but for atoms bonded to the adsorbate (unless 6.5 or more times as heavy as their partner), so some modes are partly the slab's. The zero-point change is with all of it fixed. The adsorbed list has only modes with over 12% of their kinetic energy on the adsorbate, so it may lack the Si–N stretching against the surface, in which mostly the slab's lighter atom moves. Modes against the surface are rough, and those under 100 cm⁻¹ aren't listed.", "free_per_cm": [2277, 2264, 956, 874, 713, 596, 584, 522, 186], "adsorbed_per_cm": [1952, 1907, 956, 935, 821, 792, 785, 428, 332, 293, 283, 247, 211, 200, 177, 159], "change_of_zero_point_energy_on_adsorption_eV": 0.01}, "other_relaxed_structures": [{"binding": "Its Si is bonded to 1 N of the surface; 2 of its Cl are each bonded to 1 Zr of the surface; 2 of its H are each bonded to 1 Zr of the surface.", "closest_bonds": ["adsorbate Si (which had bonds to 2 Cl and 2 H) to surface N (which had bonds to 5 Zr), 1.73 Å", "adsorbate Cl (which had bonds to 1 Si) to surface Zr (which had 5 N among its neighbours), 2.69 Å"], "energy_from_the_same_zero_eV": -2.37}], "structure": {"about": "In Å, from the slab's nearest atom, with z along the outward normal.", "cell_ang": [[11.67, 0.0, 0.0], [0.0, 11.67, 0.0], [0.0, 0.0, 28.0]], "adsorbate": ["Si 0.00 0.00 1.73", "H -1.45 -0.29 2.10", "H 1.45 0.29 2.10", "Cl 0.43 -2.14 2.45", "Cl -0.43 2.14 2.45"], "nearest_atoms_of_the_slab": ["N 0.00 0.00 0.00", "Zr 2.33 0.46 -0.25", "Zr -2.33 -0.46 -0.25", "Zr 0.47 -2.36 -0.23", "Zr -0.47 2.36 -0.23", "N 1.81 2.70 -0.17", "N -1.81 -2.70 -0.17", "N 2.71 -1.80 -0.17", "N -2.71 1.80 -0.17", "N 0.91 -4.52 -0.15", "N -0.91 4.51 -0.15", "N 4.50 0.90 -0.13", "N -4.50 -0.90 -0.13"]}}, "as_the_other_functionals_relaxed_it": {"rev-vdW-DF2": {"lattice_longer_by_percent": 0.0, "binding": "2 of its Cl are each bonded to 1 Zr of the surface; its Si is bonded to 1 N of the surface.", "bond_from_its_Cl_to_Zr_ang": 2.69}}, "orbital_levels_from_the_vacuum_eV": {"about": "An empty level within 1.2 eV of the vacuum is left out.", "r²SCAN+rVV10": {"free_adsorbate": {"highest_filled": -8.08}}}, "runs_below": "They are those on the slab with its adsorbate, and any that ran out of memory. The references' had like inputs, and are left out with their warnings. The first steps were stopped after six on purpose, which the DFT code can call a failure.", "run_times": ["relaxations with a learned potential, and not DFT (109 atoms): 25 s on one shared H100.", "search for poses with the learned potential PET-MAD-S 1.6.0 and D3 (109 atoms): 943 s on 16 vCPUs (AMD EPYC).", "r²SCAN+rVV10 first steps from several poses in the DFT code, 4 runs (109 atoms): 902 to 2,041 s each on 8 vCPUs (AMD EPYC, Intel Xeon).", "r²SCAN+rVV10 relaxation, 2 runs (109 atoms): 1,084 to 1,679 s each on 8 vCPUs (Intel Xeon).", "r²SCAN+rVV10 forces at displaced structures, for vibrations, in the DFT code (109 atoms): 3,907 s on 8 vCPUs (AMD EPYC).", "r²SCAN+rVV10 single point, 3 runs (109 atoms): 359 to 654 s each on 16 vCPUs (AMD EPYC, Intel Xeon).", "rev-vdW-DF2 relaxation, 2 runs (109 atoms): 288 to 378 s each on 8 vCPUs (Intel Xeon).", "rev-vdW-DF2 single point, 2 runs (109 atoms): 147 to 171 s each on 16 vCPUs (Intel Xeon).", "vdW-DF2 relaxation, 2 runs (109 atoms): 675 to 1,421 s each on 8 vCPUs (Intel Xeon).", "vdW-DF2 single point, 2 runs (109 atoms): 203 to 244 s each on 16 vCPUs (Intel Xeon)."]}